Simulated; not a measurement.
{"formula": "GeAsSe", "space_group": "C2/m", "property": "shifts of the vibrations at Γ with pressure", "method": {"name": "harmonic modes at Γ, from force constants by displacements in r²SCAN+rVV10, in cells with 2% less and more volume, with the shape and atoms relaxed", "program": "The DFT code, with our own scripts for the modes and their slopes", "known_error": "In our tests on 14 insulators without moments, half of 62 measured slopes, all under 10 cm⁻¹ per GPa, were met within 0.4, and nine in ten within 1.1."}, "notes": ["A Grüneisen parameter is −d ln ν/d ln V, and a slope is that times the frequency over the bulk modulus, both at zero pressure and 0 K.", "Under 50 cm⁻¹ neither a Grüneisen parameter nor a slope counts as a value, since a small error in the forces can change them much.", "In our tests, two codes' Grüneisen parameters differed by up to 0.15 for lines above 170 cm⁻¹, and mostly by up to 0.4 for those from 90 to 150, and none under 90 was compared. For a line near 90 cm⁻¹ that pressure softens fast, they were −5.9 and −4.4.", "Polar modes are taken at their transverse frequencies.", "The cell's angles change too, so the axes' changes needn't add up to the volume's."], "caution": "The crystal's structure or ground state is in some doubt; see the notes after the results.", "structure": {"cell": {"a": 11.511, "b": 3.84, "c": 6.773, "beta": 93.78}, "sites": [["Ge", "4i", 0.0514, 0, 0.2916], ["As", "4i", 0.4003, 0, 0.9192], ["Se", "4i", 0.1454, 0, 0.6151]], "relaxed_in": "r²SCAN+rVV10", "starting_structure": "a calculated one from the Alexandria database"}, "values": {"highest_mode_slope_cm-1_per_GPa": 3.4, "highest_mode_gruneisen_parameter": 0.26, "least_gruneisen_parameter_of_modes_from_50_cm-1": -0.5, "modes": [{"frequency_cm-1": 45, "symmetry": "Bg", "allowed_in": "Raman", "gruneisen_parameter": null, "slope_cm-1_per_GPa": null, "kinetic_energy_and_motion": "Se 94%"}, {"frequency_cm-1": 66, "symmetry": "Au", "allowed_in": "infrared", "gruneisen_parameter": -0.5, "slope_cm-1_per_GPa": -1.4, "kinetic_energy_and_motion": "Se 65%, As 21%"}, {"frequency_cm-1": 72, "symmetry": "Bg", "allowed_in": "Raman", "gruneisen_parameter": 0.3, "slope_cm-1_per_GPa": 1.0, "kinetic_energy_and_motion": "Ge 53%, As 42%"}, {"frequency_cm-1": 90, "symmetry": "Ag", "allowed_in": "Raman", "gruneisen_parameter": 1.0, "slope_cm-1_per_GPa": 3.8, "kinetic_energy_and_motion": "Se 45%, Ge 43%"}, {"frequency_cm-1": 116, "symmetry": "Bu", "allowed_in": "infrared", "gruneisen_parameter": 0.4, "slope_cm-1_per_GPa": 1.9, "kinetic_energy_and_motion": "As 66%, Se 23%"}, {"frequency_cm-1": 135, "symmetry": "Ag", "allowed_in": "Raman", "gruneisen_parameter": 0.0, "slope_cm-1_per_GPa": 0.1, "kinetic_energy_and_motion": "As 42%, Ge 31%, Se 27%"}, {"frequency_cm-1": 182, "symmetry": "Bu", "allowed_in": "infrared", "gruneisen_parameter": 0.34, "slope_cm-1_per_GPa": 2.6, "kinetic_energy_and_motion": "Se 51%, As 49%"}, {"frequency_cm-1": 207, "symmetry": "Ag", "allowed_in": "Raman", "gruneisen_parameter": 0.18, "slope_cm-1_per_GPa": 1.6, "kinetic_energy_and_motion": "Se 58%, As 39%"}, {"frequency_cm-1": 233, "symmetry": "Au", "allowed_in": "infrared", "gruneisen_parameter": 0.48, "slope_cm-1_per_GPa": 4.7, "kinetic_energy_and_motion": "Ge 54%, As 46%"}, {"frequency_cm-1": 239, "symmetry": "Ag", "allowed_in": "Raman", "gruneisen_parameter": 0.04, "slope_cm-1_per_GPa": 0.4, "kinetic_energy_and_motion": "As 65%, Ge 21%; stretches As–As"}, {"frequency_cm-1": 244, "symmetry": "Ag", "allowed_in": "Raman", "gruneisen_parameter": 0.26, "slope_cm-1_per_GPa": 2.6, "kinetic_energy_and_motion": "Se 39%, Ge 35%, As 26%; stretches Ge–Se"}, {"frequency_cm-1": 245, "symmetry": "Bg", "allowed_in": "Raman", "gruneisen_parameter": 0.41, "slope_cm-1_per_GPa": 4.2, "kinetic_energy_and_motion": "As 56%, Ge 44%"}, {"frequency_cm-1": 271, "symmetry": "Bu", "allowed_in": "infrared", "gruneisen_parameter": 0.22, "slope_cm-1_per_GPa": 2.5, "kinetic_energy_and_motion": "Ge 66%, Se 18%, As 16%; stretches Ge–Se"}, {"frequency_cm-1": 290, "symmetry": "Bu", "allowed_in": "infrared", "gruneisen_parameter": 0.14, "slope_cm-1_per_GPa": 1.7, "kinetic_energy_and_motion": "Ge 59%, Se 39%; stretches Ge–Se"}, {"frequency_cm-1": 313, "symmetry": "Ag", "allowed_in": "Raman", "gruneisen_parameter": 0.26, "slope_cm-1_per_GPa": 3.4, "kinetic_energy_and_motion": "Ge 67%, Se 17%, As 16%; stretches Ge–Se"}], "bulk_modulus_GPa": 24, "percent_change_of_axes_for_1_percent_of_volume": {"a": 0.6, "b": 0.14, "c": 0.28}}, "ground_state": {"method": "r²SCAN+rVV10", "program": "dft", "energy_above_hull_meV_per_atom": 59, "magnetic_order": "none"}, "notes_on_the_results": {"notes": ["A separate calculation of its harmonic spectrum, by frozen waves, found no imaginary mode at its own wavevectors.", "The remaining notes are on the crystal's structure and ground state.", "The crystal lies 59 meV per atom above another structure of this formula, a measured one (COD 1524563) in space group Pnna.", "At its size, the gap in r²SCAN+rVV10 is typically 20 to 40% too narrow, by our tests, and can be under half the real one."]}, "run_times": {"this_property": ["r²SCAN+rVV10 relaxation in a fixed cell, 7 runs (6 atoms, 288 k-points): from 6 s (1 step) to 17 s (6 steps) on 16 vCPUs, summing to 91 s.", "r²SCAN+rVV10 finite-difference Γ-point phonons with their ground state, 4 runs (6 atoms): from 59 s (288 k-points) to 3.3 min (1,080 k-points) on 16 vCPUs (AMD EPYC), summing to 9.3 min.", "Together these used 2.9 vCPU-hours."]}}